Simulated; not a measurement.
{"step": "cyclo[CH(SiCl3)CHCHCHCH]* → (Cp)* + SiCl3*", "abbreviations": {"Cp": "cyclopentadienyl, C5H5"}, "face": "tetragonal MoSi₂(112)", "about": "Part of a network of reactions for the thermal atomic layer deposition of MoSi2 on itself. The slab was cut from the crystal at rev-vdW-DF2's lattice (a = 3.215, c = 7.867 Å), and is 8.3 Å thick, with its lowest 57% of atoms held and Si outermost. In rev-vdW-DF2 it had the lowest surface energy of 19 endings of 9 low-index faces that aren't polar, each in its smallest cell, at chemical potentials midway between those of the film's equilibria with its two neighbouring solids. In rev-vdW-DF2's tests of this slab with Cl, CO and an adatom, a finer k-mesh than the energies' moved an energy of adsorption by up to 0.02 eV (1.8%), a wider cell (where the site was the same) by 0.03 eV (2.3%), and more held layers by 0.09 eV (7.4%), where the percentages are of those energies' mean size. Its outer atoms shift off their symmetric places, in patterns that lie within 0.02 eV a cell of one another. The film is taken to be this form of the crystal, though it may grow in another, or be amorphous.", "method": "Plane-wave PAW DFT in our DFT code. rev-vdW-DF2 made the structures and vibrations, from starts that learned potentials proposed, and r²SCAN+rVV10, optB88-vdW and RPBE are single points on those structures. optB88-vdW is close kin to rev-vdW-DF2, so their agreement shows little, and RPBE has no dispersion, so it binds large fragments too weakly. A star marks what is adsorbed. Each fragment is alone in its cell on a clean face, where a film that grows is crowded and rough. Energies are electronic, with no zero-point energy unless they say so. The slab is Mo24Si60, with its lowest 48 atoms held, in a cell of 1.24 nm² by 27.5 Å, with a dipole correction. Its k-mesh is 2×2 shifted for structures and 3×3 for energies, which are extrapolated from a Gaussian smearing of 0.2 eV. Each energy had a search for lower electronic states. rev-vdW-DF2's also tested for a magnet, and the other methods have spin only where it found one. Wavenumbers are with the slab held still, so by the reduced mass the stretch of a bond to one of its atoms is too low, by up to about half where that atom is much the lighter. Reactants and products are each at their lowest found, and apart, from runs that aren't among those timed here. For a metal complex that any cycle doses, a whole silane, H2, O2, O3 and N2O, that is only among the forms in which it lands from the gas. Free molecules and solids were relaxed in rev-vdW-DF2 too, in cells and meshes of their own, and each method has one cutoff for them and the slab. Atoms count as bonded within 1.22 times the sum of their covalent radii plus 0.1 Å, and hollows of different stacking aren't told apart.", "search": "The learned potential PET-MAD began 18 scans and 40 guesses with the bonds half made, and refined the lowest, which it also tried at 24 other places. Another learned potential climbed from 32 copies of the lowest tops. DFT tried 2 of the lowest paths, and a lower one may exist. Moves between sites and conformers are taken to be faster than the step. One calculator jumped between all these structures, which is the likely cause of any warning on its trajectory's energy.", "known_errors": ["Against 15 barriers of small molecules on Ru, Rh, Ir and NiAl, derived from measurements (three are those of functionals that match molecular beams, one of them RPBE), the mean absolute error was 0.41 eV (46% of the mean size) in rev-vdW-DF2, 0.50 (55%) in r²SCAN+rVV10, 0.35 (39%) in optB88-vdW and 0.16 (18%) in RPBE. On average rev-vdW-DF2 put the 7 from the gas 0.56 eV (77%) too low, the 5 splittings on the surface 0.29 eV (31%) too low and the 3 recombinations 0.28 eV (22%) too high. In rev-vdW-DF2, 29 differences between them of over 0.2 eV (0.87 on average) were 58% off, and 86% had the right sign. So rev-vdW-DF2 missed our pass mark (0.2 eV and 25%, with differences under 50% off and 85% right in sign). RPBE met it. Trends between faces are barely tested. No measured case had a halogen, a precursor or a large ligand, or was on Mo or a silicide.", "A random 162 steps were searched again on PET-MAD alone, about three times as hard and from another seed. In rev-vdW-DF2 its top was over 0.1 eV lower (about 14% of a typical barrier) in 24, and that much higher in 11. Only 10 of the lower ones were converged saddles that lead to the products, and those were at most 0.5 eV lower.", "As a test of the program alone, VASP made r²SCAN+rVV10 single points on the same structures for 1099 steps of smaller fragments without spin. Its barriers differed from our DFT code's by a mean 0.004 eV (0.6% of their mean size), and by at most 0.03."], "outcome": "The top is a saddle that was converged on DFT's forces, with a negative curvature along its mode. DFT relaxations from its two sides gave the structures before and after it. Those could stop at 0.05 eV/Å, so either may be a shelf and no true minimum. The saddle's mode hardly changes the reacting Si–C distance, so it's mainly another motion, such as a turn, a slide or an approach to the slab.", "top_above_the_reactants_eV": {"rev-vdW-DF2": 1.64, "r²SCAN+rVV10": 1.82, "optB88-vdW": 1.62, "RPBE": 1.63, "range": "0.20 eV, 12% of their mean size (0.20 eV without RPBE)"}, "top_above_the_free_molecule_eV": {"rev-vdW-DF2": -0.28, "r²SCAN+rVV10": -0.19, "optB88-vdW": -0.36, "RPBE": 1.04, "range": "1.40 eV, 299% of their mean size (0.17 eV without RPBE)", "signs": "differ, but only by RPBE's"}, "reaction_energy_eV": {"rev-vdW-DF2": -0.08, "r²SCAN+rVV10": -0.11, "optB88-vdW": -0.11, "RPBE": -0.16, "range": "0.08 eV, 70% of their mean size (0.03 eV without RPBE)", "signs": "agree"}, "rates": {"about": "By transition-state theory, at kT/h over the highest in free energy of the top and the two sides, with no tunnelling, diffusion or count of equivalent paths. Where two fragments meet, a constant is per site, and is to be multiplied by both coverages. The adsorbate's atoms vibrate harmonically on a rigid slab, with imaginary modes and those under 50 cm⁻¹ raised to that, which understates the entropy of what is loosely bound.", "°C": [200, 300, 400], "forward": {"rev-vdW-DF2_zero_point_change_to_the_top_eV": -0.05, "rev-vdW-DF2_prefactor_over_the_top_at_300_°C_per_s": "1.9e+13", "log10_rate_constant_per_s": {"rev-vdW-DF2": [-3.7, -0.7, 1.5], "r²SCAN+rVV10": [-5.7, -2.3, 0.1], "optB88-vdW": [-3.5, -0.5, 1.6], "RPBE": [-3.7, -0.6, 1.5], "range": [2.2, 1.8, 1.5], "range_without_RPBE": [2.2, 1.8, 1.5]}}, "backward": {"rev-vdW-DF2_zero_point_change_to_the_top_eV": -0.02, "rev-vdW-DF2_prefactor_over_the_top_at_300_°C_per_s": "1.5e+13", "log10_rate_constant_per_s": {"rev-vdW-DF2": [-5.0, -1.7, 0.5], "r²SCAN+rVV10": [-7.1, -3.5, -1.0], "optB88-vdW": [-5.1, -1.8, 0.4], "RPBE": [-5.8, -2.4, 0.0], "range": [2.1, 1.8, 1.5], "range_without_RPBE": [2.1, 1.8, 1.5]}}, "from_the_gas": {"about": "Of an ideal gas that is trapped at every collision, and then either leaves or takes this step, on 15 sites a nm².", "collisions_per_site_and_s_at_10_Pa": [5700.0, 5200.0, 4800.0], "log10_chance_per_collision": {"rev-vdW-DF2": [-3.3, -3.6, -3.8], "r²SCAN+rVV10": [-4.1, -4.3, -4.5], "optB88-vdW": [-2.3, -2.8, -3.2], "RPBE": [-17.3, -15.2, -13.7], "range": [15.0, 12.4, 10.5], "range_without_RPBE": [1.8, 1.5, 1.3]}}}, "in_rev-vdW-DF2": {"apart": {"cyclo[CH(SiCl3)CHCHCHCH]*": "C to 1 Si (×2)", "(Cp)*": "C to 1 Si (×3)", "SiCl3*": "Si to 1 Si"}, "along_the_path": {"before": {"eV_against_the_top_on_the_structures_mesh": -0.83, "parting_Si2–C5_Å": 1.89, "bonded": "C to 1 Si"}, "top": {"eV_against_the_top_on_the_structures_mesh": 0.0, "parting_Si2–C5_Å": 2.11, "bonded": "Si to 1 Si; C to 1 Si"}, "after": {"eV_against_the_top_on_the_structures_mesh": -1.6, "parting_Si2–C5_Å": 4.29, "bonded": "Si to 1 Si; C to 1 Si"}}, "at_the_top": {"bonds_to_the_slab_Å": {"Si2–Si(s)": [2.63], "C7–Si(s)": [2.07]}, "own_bonds_Å": {"Cl1–Si2": 2.14, "Si2–Cl3": 2.14, "Si2–Cl4": 2.12, "Si2–C5": 2.11, "C5–C7": 1.52, "C7–C9": 1.45, "C9–C11": 1.39, "C5–C13": 1.44, "C11–C13": 1.4}, "bader_charge_e": -0.55, "bader_charges_e": {"Cl1": -0.73, "Si2": 2.24, "Cl3": -0.73, "Cl4": -0.74, "C5": -0.41, "C7": -0.44, "C9": -0.02, "C11": 0.0, "C13": -0.02}, "work_function_eV": {"clean": 4.58, "with_it": 5.12}, "largest_move_of_a_slab_atom_Å": 0.56, "wavenumbers_cm-1": "30i 30 39 61 77 94 113 126 138 162 181 209 222 249 287 401 417 484 547 638 758 794 800 837 876 903 931 988 1026 1065 1070 1091 1215 1247 1322 1414 1449 2858 2992 3104 3112 3134", "structure_Å": "Cl1 0.00 0.00 2.91; Si2 1.89 0.98 2.76; Cl3 2.39 0.53 4.79; Cl4 1.84 3.09 2.96; C5 3.77 0.30 2.08; H6 3.72 0.82 1.11; C7 3.83 -1.22 2.08; H8 2.89 -1.80 2.15; C9 4.85 -1.57 3.04; H10 5.05 -2.58 3.38; C11 5.52 -0.42 3.46; H12 6.37 -0.39 4.13; C13 4.91 0.69 2.87; H14 5.24 1.73 2.97; Si(s) 1.32 1.26 0.21; Si(s) 4.32 -1.69 0.13"}}, "notes": ["cyclo[CH(SiCl3)CHCHCHCH]* is taken as it lands from the gas, with no full bond from its Si to the slab. A form with one may be much lower, and may be the one in which it lands on another face."], "notes_on_the_results": {"doubts": ["(Cp)* moves an atom of the slab by 1.29 Å, so it doesn't simply lie on the face as that was cut."]}, "run_times": ["a search for a fragment's poses with the learned potential PET-MAD (98 atoms): 710 s on 16 vCPUs (AMD EPYC).", "a search for a step's saddles with the learned potential PET-MAD (98 atoms): 1,740 s on 16 vCPUs (AMD EPYC).", "rev-vdW-DF2 search for a saddle and its ends in our DFT code, with the learned potential PET-MAD choosing the steps, 2 runs (98 atoms): 566 to 2,956 s each on 16 vCPUs (AMD EPYC).", "rev-vdW-DF2 relaxation of a slab in our DFT code (84 atoms): 23 s on 16 vCPUs (AMD EPYC).", "rev-vdW-DF2 single point on a slab in our DFT code, with a search for lower electronic states, 3 runs (84 to 98 atoms): 18 to 374 s each on 16 vCPUs (AMD EPYC, Intel Xeon).", "r²SCAN+rVV10 single point on a slab in our DFT code, with a search for lower electronic states, 2 runs (84 to 98 atoms): 123 to 144 s each on 16 vCPUs (AMD EPYC).", "optB88-vdW single point on a slab in our DFT code, with a search for lower electronic states, 2 runs (84 to 98 atoms): 34 to 56 s each on 16 vCPUs (AMD EPYC).", "RPBE single point on a slab in our DFT code, with a search for lower electronic states, 2 runs (84 to 98 atoms): 23 to 67 s each on 16 vCPUs (AMD EPYC, Intel Xeon).", "searches for saddles and their ends with a learned potential, and not DFT (98 atoms): 10 s on one shared H100.", "rev-vdW-DF2 force constants of an adsorbate by finite differences in our DFT code, 3 runs (98 atoms): 340 to 392 s each on 16 vCPUs (AMD EPYC)."]}